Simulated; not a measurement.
{"formula": "NbO(PO4)", "space_group": "Pnma", "property": "band gap", "method": {"name": "HSE06, without phonons or spin–orbit coupling, but for the values that name the coupling", "program": "dft", "known_error": "In our tests on 25 oxides of early transition metals to which it gave 2 to 4 eV, HSE06 missed the measured gap, mostly an edge of absorption, by 0.4 eV on average, and was usually too wide."}, "notes": ["Coordinates of k are in the reciprocal axes of the conventional cell."], "values": {"band_gap_eV": 3.76, "gap_type": "direct", "valence_top_at": "Γ", "conduction_bottom_at": "Γ", "least_direct_gap_eV": 3.76, "band_gap_with_spin_orbit_eV": 3.75}, "structure": {"cell": {"a": 11.337, "b": 5.373, "c": 6.725}, "sites": [["Nb", "4c", 0.0624, 0.25, 0.1679], ["P", "4c", 0.3461, 0.25, 0.9726], ["O", "4a", 0, 0, 0], ["O", "4c", 0.2148, 0.25, 0.0286], ["O", "4c", 0.4179, 0.25, 0.1659], ["O", "8d", 0.1273, 0.5158, 0.3537]], "relaxed_in": "r²SCAN", "starting_structure": "a measured one from the Crystallography Open Database"}, "ground_state": {"method": "r²SCAN", "program": "dft", "energy_above_hull_meV_per_atom": 0, "band_gap_eV": 2.78, "magnetic_order": "none"}, "notes_on_the_results": {"notes": ["The valence bands are as high at the zone-boundary point k = (0.5, 0, 0.5), to within 0.01 eV.", "The gap with spin–orbit coupling is HSE06's, less the 0.01 eV that the coupling takes from the gap in r²SCAN on this structure."]}, "run_times": {"this_property": ["HSE06 single point with band energies (28 atoms, 30 k-points, bands at 2 k-points): 33 s on 16 vCPUs (AMD EPYC).", "r²SCAN+SOC single point with band energies (28 atoms, 24 k-points, with a search for the band edges over many further k-points): 21 s on 16 vCPUs (AMD EPYC).", "Together these used 14 vCPU-minutes.", "Of these, the runs added for a study of the band edges with spin–orbit coupling (methods run: r²SCAN+SOC) used 5.6 vCPU-minutes.", "A calculation may also rest on runs that weren't added for it."]}}